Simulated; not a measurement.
{"formula": "YBO2Se", "space_group": "Cmc2_1", "property": "point defect", "of": {"defect": "B vacancy"}, "method": {"name": "r²SCAN supercell at one k-point, searched from several starting structures in PBEsol, corrected for its size, and set against HSE06's band edges", "program": "VASP 6.6.1, with our DFT code for the band edges and the permittivity, and pydefect 0.10.1 for the correction"}, "notes": ["Charges from +1 to −3 were calculated, in a supercell of 50 atoms whose images lie 9.7 Å apart. There, at one mean-value k-point, away from Γ, VASP relaxed 28 defect structures with PBEsol, and then, with r²SCAN, the best at each charge that the defect held. A relaxation stops, often at its first step in the second functional, once it is predicted to gain under 4 meV more in the first or 8 meV in the second, and that gain is counted. One that runs out of steps may have up to 50 meV left. The size correction (after Kumagai and Oba) uses a static permittivity of 6.2 to 11.4 by axis.", "At a charge of −1 or above, the vacancy's holes can bond the anions around it in many ways. So further starting structures brought those anions together, or moved one towards the empty site. The most promising new structures, if any, were also relaxed in r²SCAN, and count where it finds them clearly lower. A still lower one isn't ruled out.", "The remaining notes are on the crystal's structure and ground state.", "The gap in r²SCAN is typically 20 to 30% too narrow, by our tests."], "caution": "Some of these results are doubtful; see the notes after them.", "values": {"host_band_gap_eV": 3.28, "stable_charges": [1, -1, -3], "further_charges_may_be_stable": true, "transition_levels": [{"charges": "+1/-1", "above_valence_band_eV": 0.72, "below_conduction_band_eV": 2.56}, {"charges": "-1/-3", "above_valence_band_eV": 1.93, "below_conduction_band_eV": 1.35}], "formation_energy_with_fermi_level_at_valence_band_top_eV": {"+1": 4.04, "0": 5.01, "-1": 5.47, "-2": 7.49, "-3": 9.34}, "formation_energy_with_fermi_level_in_mid_gap_eV": 3.83, "growth_for_these_energies": {"favours_the_defect": "most", "chemical_potentials_from_elements_at_0_K_eV": {"B": -1.44}, "in_equilibrium_with": ["elemental Se", "solid Y₂Se₃ from the Materials Project", "solid YBO₃ from the Materials Project"]}, "opposite_growth": {"chemical_potentials_from_elements_at_0_K_eV": {"B": -0.19}, "in_equilibrium_with": ["solid Y₂Se₃ from the Materials Project", "solid YBO₃ from the Materials Project", "solid B₆O from the Materials Project"], "adds_to_formation_energy_eV": 1.25}, "capture_of_a_carrier": {"charge_before": -3, "captures": "hole", "zero_phonon_line_eV": 1.85, "relaxation_energy_eV": 0.94, "mean_phonon_energy_meV": 14, "huang_rhys_factor": 64.9, "classical_barrier_to_nonradiative_capture_eV": 0.22, "emission_peak_if_radiative_eV": 0.91, "emission_width_at_300_K_eV": 0.52}}, "structure": {"cell": {"a": 5.635, "b": 16.49, "c": 4.18}, "sites": [["Y", "4a", 0, 0.1805, 0], ["B", "4a", 0, 0.0403, 0.4118], ["O", "4a", 0, 0.0315, 0.0808], ["O", "4a", 0, 0.116, 0.5155], ["Se", "4a", 0, 0.31, 0.5076]], "relaxed_in": "r²SCAN", "starting_structure": "a calculated one from the Open Quantum Materials Database"}, "ground_state": {"method": "r²SCAN", "program": "our DFT code", "energy_above_hull_meV_per_atom": 0, "magnetic_order": "none"}, "notes_on_the_results": {"notes": ["Aligned by the mean electrostatic potential, HSE06's valence-band top lies 0.30 eV below r²SCAN's, and its conduction-band bottom 0.21 eV above r²SCAN's, whose gap is 2.78 eV with the supercell's settings. Unless it is said below, a deep level stays put while those edges move, so its depth changes by that edge's shift.", "The level (+1/−1) takes more than one electron at once (negative U), and there the charge 0 lies 0.25 eV higher. The level (−1/−3) takes more than one electron at once, but there the charge −2 lies 0.08 eV higher, so near that a negative U isn't shown.", "At a charge of −3, its 3 nearest O (at first 1.32 to 1.39 Å away) move about 0.35 Å outwards. At a charge of −1, one O atom nearby moves 1.3 Å away from the site, and then has 1 Se at 1.86 Å and 2 Y at 2.21 to 2.25 Å, while one other O atom moves 0.7 Å. At a charge of +1, one O atom nearby moves 2.1 Å away from the site, and then has 1 Se at 1.89 Å and 1 Y at 2.27 Å, while 2 other O atoms move 1.8 to 2.0 Å, and 4 atoms have between them formed 1 O–Se bond of 1.89 Å and 1 Se–Se bond of 2.38 Å.", "At a charge of −3 the defect can capture a hole from the valence-band top, which frees 1.85 eV. The atoms then move, by 9.8 amu^½ Å in mass-weighted distance, and give 0.94 eV to phonons, so the emission peaks at 0.91 eV. Of that relaxation, 0.33 eV is the correction for the cell's size, mostly for the ions' polarisation beyond it. The motion and its forces are only those within the cell. By the forces that set off that motion, the phonons' mean energy is 14 meV, and so the Huang–Rhys factor is 65. That makes the band 0.27 eV wide at half its height in the cold, and 0.52 eV at 300 K. The two states' parabolas cross 0.22 eV up, which is the classical barrier to capture without light. Any error in HSE06's gap passes into these energies. This capture is at the level (−2/−3), 1.85 eV above the valence-band top and 1.43 eV below the conduction-band bottom. That isn't among the levels above, since the state at a charge of −2 misses being stable by 0.08 eV where it comes nearest. In that state, with one unpaired electron and 92% of the atoms' spin on one O and one Se, its 3 nearest O (at first 1.32 to 1.39 Å away) move by 0.1 to 0.9 Å outwards. Stiff modes rule the phonons' mean energy, so the Huang–Rhys factor is a lower bound. In our tests in GaN, this method's emission peaks were 0.15 to 0.9 eV too low.", "O₂ is taken as no richer than at 1000 K and 1 bar, and all else is at 0 K. With the Fermi level less than 0.17 eV below the conduction-band bottom its energy is below zero, so it would form until it had pushed the Fermi level back.", "The size correction reaches 2.4 eV, so the energy at a charge of −3 is less sure. Only the nearest neighbours are listed, so longer bonds may be left out. HSE06 often makes so wide a gap too narrow, by a few tenths of an eV or, in the widest, by over 2 eV, so levels may lie further from one edge or both than is given, and one just inside the true gap may be missed. The edges' error also passes into the formation energies of charged states, and of those with a shallow or localised carrier."], "on_the_method": {"known_error": "This sort of defect wasn't checked systematically, but donors' levels deeper than 0.1 eV were 0.4 eV from measured ones on average, and anion vacancies' 0.6 eV; formation energies were 0.5 eV off for Schottky and Frenkel pairs, nearly all in halides, and a like calculation of neutral oxygen vacancies was 0.8 eV off."}}, "run_times": {"this_property": ["Our DFT code, r²SCAN single point (10 atoms, 48 k-points): 8 s on 4 vCPUs (AMD EPYC).", "Our DFT code, HSE06 single point with band energies (10 atoms, 48 k-points, bands at 2 k-points): 8.1 min on 16 vCPUs (AMD EPYC).", "Our DFT code, r²SCAN single point with band energies (10 atoms, 105 k-points, bands at 4 k-points): 11 s on 4 vCPUs (AMD EPYC).", "Our DFT code, r²SCAN DFPT Γ-point phonons, permittivity and Born charges with their ground state (10 atoms, 48 k-points, further k-points of its own for the field's response): 30 s on 16 vCPUs (AMD EPYC).", "pydefect, finite-size charge corrections, 35 runs: 2 to 4 s each on 4 vCPUs, summing to 94 s.", "Its runs, timed or not, include those on the perfect crystal, and any on an element, but not those behind its hull of competing phases."]}}